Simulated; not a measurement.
{"series": "Capture at the levels of Ba_Hf–Ca_Hf in monoclinic HfO₂", "what_changes": "the charge", "about": "These values are gathered from the members' own records, and the series may have further members that aren't given here. A pair of members is compared in the methods that have both. The methods disagree on it if two put it in opposite orders, each by more than any stated margin, and it's otherwise too close to tell if one is within that margin. Signs are counted likewise. A percentage is null where the mean size is within the margin. Agreement between methods doesn't show that they're right.", "quantities": [{"quantity": "the level above the valence band, in eV", "methods_and_checks": ["DFT, in supercells of 120 to 224 sites, with the screened hybrid HSE06, r²SCAN with 1/ε∞ of exact exchange (DD-r²SCAN), the middle-range hybrid HISS and plain r²SCAN. Each has its own band edges and its own curves, along the line between the two charges' minima. A small v is a vacancy. HSE06's levels passed their lab check, missing 55 measured ones, mostly in Si, Ge and GaN, by 0.13 eV on average (10% of the gap), while HISS's and r²SCAN's failed it. HSE06's differences within a host missed by 0.14 eV, nearly their own mean size, its only three in oxides were about 0.4 eV too shallow, and no gate oxide or silicon nitride was checked."], "members": [{"member": "(+1/0)", "HSE06": 0.86, "DD-r²SCAN": 1.27, "HISS": 1.32}, {"member": "(0/-1)", "note": "-1 is never the stable charge. Its own record has further notes.", "HSE06": 1.93, "DD-r²SCAN": 2.16, "HISS": 2.44, "r²SCAN": 0.95}], "agreement": {"margin": 0.03, "all methods": {"on_each_member's_sign": {"agree": 2, "disagree": 0}, "on_each_pair's_order": {"disagree": 0}}, "DD-r²SCAN against HSE06": {"on_each_member's_sign": {"agree": 2, "disagree": 0}, "on_each_pair's_order": {"disagree": 0}, "mean_difference": 0.32, "mean_absolute_difference_as_percent_of_the_mean_size": 22.9, "mean_absolute_difference_in_changes_between_members_as_percent_of_their_mean_size": 16.8}, "HISS against HSE06": {"on_each_member's_sign": {"agree": 2, "disagree": 0}, "on_each_pair's_order": {"disagree": 0}, "mean_difference": 0.485, "mean_absolute_difference_as_percent_of_the_mean_size": 34.8, "mean_absolute_difference_in_changes_between_members_as_percent_of_their_mean_size": 4.7}}}, {"quantity": "the mean of the two charges' relaxation energies, in eV", "methods_and_checks": ["DFT, in supercells of 120 to 224 sites, with the screened hybrid HSE06, r²SCAN with 1/ε∞ of exact exchange (DD-r²SCAN), the middle-range hybrid HISS and plain r²SCAN. Each has its own band edges and its own curves, along the line between the two charges' minima. A small v is a vacancy. These missed their lab check: 20 in HSE06, mostly in GaN, were too large by 0.17 eV on average (53% of their mean), as an offset and not a factor, though changes within a host were good to 28%."], "members": [{"member": "(+1/0)", "note": "HSE06's, DD-r²SCAN's and HISS's rest on an extended curve.", "HSE06": 1.26, "DD-r²SCAN": 1.35, "HISS": 1.5}, {"member": "(0/-1)", "note": "-1 is never the stable charge. Its own record has further notes. In r²SCAN the relaxation energy of Ba_Hf–Ca_Hf(0) is from a calculated point that the curves leave out, where the carrier has partly spread.", "HSE06": 3.34, "DD-r²SCAN": 3.58, "HISS": 3.94}]}, {"quantity": "the classical barrier to capturing a hole, in eV, where the level is in the gap and the curves give one under 2.5", "methods_and_checks": ["DFT, in supercells of 120 to 224 sites, with the screened hybrid HSE06, r²SCAN with 1/ε∞ of exact exchange (DD-r²SCAN), the middle-range hybrid HISS and plain r²SCAN. Each has its own band edges and its own curves, along the line between the two charges' minima. A small v is a vacancy. These missed their lab check: half of 16 in HSE06 were 0.12 to 2.3 eV where the measured activation energy is under 0.09, so a high one doesn't show that the real capture is slow."], "members": [{"member": "(+1/0)", "note": "HSE06's, DD-r²SCAN's and HISS's rest on an extended curve.", "HSE06": 0.02, "DD-r²SCAN": 0.0, "HISS": 0.0}, {"member": "(0/-1)", "note": "-1 is never the stable charge. Its own record has further notes. r²SCAN's rests on an extended curve."}]}]}